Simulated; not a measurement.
{"property": "hyperfine couplings of a paramagnetic defect, as ESR and ENDOR would see them", "host": "zinc-blende InP", "formula": "InP", "defect": "Mn on a site of In", "symbol": "Mn_In", "charge": -1, "spin_S": "5/2", "method": "Every coupling is calculated by DFT, and not measured, in the plane-wave PAW program VASP 6.6.1 (a patched build), with the tensors as in Szász, Hornos, Marsman and Gali (Phys. Rev. B 88, 075202). Each is under its method's name: the screened hybrid HSE06; DD-PBE0, an unscreened hybrid with a share of 1/ε∞ = 0.103 of exact exchange (with ε∞ from r²SCAN in our DFT code); the meta-GGA r²SCAN; or the GGA PBEsol. With less exact exchange a trapped carrier tends to spread further. The cell has 216 sites, on r²SCAN's lattice from our DFT code, with one mean-value k-point, a cutoff of 400 eV and the PAW files In, Mn_pv and P_GW. The starting structure and the spin came from an earlier search over sites, shapes and spins, in r²SCAN and HSE06 in our DFT code. HSE06 relaxed it at that spin, aiming at forces under 0.05 eV/Å. Each method was then made self-consistent at that one structure and spin, from HSE06's orbitals. To show the one k-point's error, which is probably smaller in the hybrids, PBEsol was also run on a 2×2×2 Monkhorst–Pack mesh. The contact term includes VASP's perturbative term for the core's polarisation at Mn, which VASP finds with a GGA's potential in every method. It leaves out the frozen core's polarisation at In and P. No quadrupole coupling is given for In, as the field gradient there depends too much on the PAW file or on spin–orbit coupling. No zero-field splitting is given, since this method can't give one for spins on heavier atoms or on separate anions. The calculation is scalar-relativistic, with no spin–orbit coupling, and so has no g shift and no orbital term. It has no vibrations either. Nuclear spins, moments and abundances are from EasySpin's table, after Stone (IAEA INDC(NDS)-0658 and 0650).", "lab_check": "For transition-metal guests' own nuclei, the method missed its check against 28 measured couplings: HSE06's median error in a coupling's size was 39%, with 8 within 30%. DD-PBE0's was 39%, r²SCAN's 51% and PBEsol's 48%. Even the 16 d³ and d⁵ ions of V to Fe, which have little orbital moment, were all too small in size in HSE06, by 30 to 57%. The 5 d⁷ and d⁸ ions of Co, Ni and Cu, whose orbital term is left out, were all too large, by 15 to 216%. For nuclei other than transition-metal guests' own, the method passed its check against 73 measured couplings of 45 centres: HSE06's median error in a coupling's size was 7%, with 65 within 30%. DD-PBE0's was 7%, r²SCAN's 10% and PBEsol's 19%. HSE06's median error in 16 measured quadrupole couplings' sizes was 8%, and 58 of 71 centres had the point group of their source's model. Signs weren't checked, and many of the measured values were read from abstracts or from others' tables. Another 8 measured centres have no finished calculation. This centre was among the measured ones, and HSE06's error in size was -52% for the coupling of Mn that it puts at 78.5 MHz.", "known_error": "In tests in HSE06 on a few centres, the largest coupling of the atom with the most spin changed by up to 7% in a cell twice as large (5 centres, in SiC, AlN, Si₃N₄ and HfO₂), by up to 3% with a higher cutoff and finer grids (9 centres), and by under 1% when relaxed further (10). In the first two of those tests, weaker couplings changed by up to 11% and 6%. All of those were at the Γ point. For five more centres in smaller cells of InGaZnO₄, In₂O₃ and ZnO, three of them at a mean-value point, the higher cutoff and finer grids changed none by over 4%. In narrower gaps the spin reaches further, and the errors are larger: for Se⁺ in Si, in PBEsol, 512 sites on a mesh changed the nearest Si's coupling by about 20%, and a weaker one by over a factor of two. Each PAW file was tested on a few small radicals or free ions, against all-electron X2C in PySCF in the same functional, with the coupling's operator by our own code. Each isotope below has VASP's error in a for the worst test with s-like spin, and for the worst with pure p or d spin, whose a comes from polarisation alone, where there was such a test. Those errors are percentages of the all-electron HSE06 value, and a positive one lies on the side away from zero. With p or d spin, much of r²SCAN's and PBEsol's difference from HSE06 in a is this error in the core's treatment, so b and the atoms' spins compare the functionals more fairly. The field gradients weren't tested in that way. Quadrupole couplings of B, Zn, Ga, Ge and In may be somewhat off. Searching 47 defects again, with three times the random moves, found a state that was over 0.1 eV lower at 5 of their 154 stable charges (3%), all in oxides.", "definitions": "Couplings are for H = S·A·I, with the state's whole spin S, and include the sign of the isotope's magnetic moment. The isotropic part a is the contact term. The axial part b is half of the dipolar principal value of largest size, so an axial tensor has a + 2b along its axis and a − b across it. At g = 2, 28.0 MHz splits a line by 1 mT. Vzz is the electric field gradient's principal value of largest size, and η is |Vxx − Vyy|/|Vzz|. In the methods other than HSE06, b and Vzz are from the principal values whose axes lie nearest to HSE06's. An atom's spin is the net spin, in electrons, of all the space that is nearer to it than to any other atom, so a vacancy's is shared among its neighbours. The parts by angular momentum are those within its PAW sphere, which misses much of a diffuse orbital and can take in some of a neighbour's. Places are in Å from the defect's middle. They and the axes are in the Cartesian frame of the primitive cell below. A small v is a vacancy.", "notes": ["Spin lies in the d shell of Mn. Except in high-spin d⁵ and octahedral d³, the missing orbital term can change its couplings by up to a factor of three, or even their sign."], "structure_in_HSE06": {"in_words": "One Mn lies on a 4-fold site of In, with 4 P at 2.48 Å.", "atoms_as_element_x_y_z_spin": ["Mn 0.00 0.00 0.00 4.70", "P 1.43 1.44 1.43 0.01", "P -1.44 -1.43 1.43 0.01", "P -1.44 1.43 -1.44 0.01", "P 1.43 -1.43 -1.44 0.01"]}, "spin_on_all_atoms_by_element": {"HSE06": {"In": 0.15, "Mn": 4.7, "P": 0.15}, "DD-PBE0": {"In": 0.19, "Mn": 4.56, "P": 0.25}, "r²SCAN": {"In": 0.19, "Mn": 4.57, "P": 0.24}, "PBEsol": {"In": 0.24, "Mn": 4.39, "P": 0.37}, "PBEsol on the mesh": {"In": 0.24, "Mn": 4.39, "P": 0.37}}, "isotopes": {"⁵⁵Mn": {"I": "5/2", "γ/2π_MHz/T": 10.529, "Q_barn": 0.33, "natural_abundance_percent": 100.0, "tests_on_radicals": {"with pure d spin": {"all_electron_a_in_HSE06_MHz": -291, "VASP's_error_percent": {"HSE06": -9, "r²SCAN": 13, "PBEsol": 0}}}}, "¹¹⁵In": {"I": "9/2", "γ/2π_MHz/T": 9.386, "Q_barn": 0.77, "natural_abundance_percent": 95.71, "tests_on_radicals": {"with s-like spin": {"all_electron_a_in_HSE06_MHz": 3007, "VASP's_error_percent": {"HSE06": -1, "r²SCAN": 1, "PBEsol": 4}}, "with pure p spin": {"all_electron_a_in_HSE06_MHz": -489, "VASP's_error_percent": {"HSE06": 8, "r²SCAN": 53, "PBEsol": 2}}, "VASP's_error_in_b_in_HSE06_percent": 2}}, "³¹P": {"I": "1/2", "γ/2π_MHz/T": 17.251, "natural_abundance_percent": 100.0, "tests_on_radicals": {"with s-like spin": {"all_electron_a_in_HSE06_MHz": 1159, "VASP's_error_percent": {"HSE06": 2, "r²SCAN": -4, "PBEsol": 3}}, "with pure p spin": {"all_electron_a_in_HSE06_MHz": 131, "VASP's_error_percent": {"HSE06": 14, "r²SCAN": -21, "PBEsol": 31}}, "VASP's_error_in_b_in_HSE06_percent": -1}}}, "about_the_shells": "No symmetry was imposed on the runs. The approximate point group has those of the crystal's operations that keep the nearby atoms within 0.07 Å (0.2 Å in a flexible network, if its bonds match), and the main spins and their couplings within 15%, in HSE06 or on a mesh if one was run. Spins and tensors are averaged over it, since the supercell and its k-point often have less symmetry than the defect. Where they split like nuclei by more than that, the group found is too low. A shell is the nuclei of one element that lie about as far from the defect's middle and whose principal values match within about 5% of the largest, by symmetry or by chance. Its values are their mean, and its place, neighbours and axis are those of one of them. Only the defect's own atoms, those with the most spin and the most strongly coupled are given, and none that lies nearly as close to the defect's image in the next cell. The values are for one frozen structure, whose spin can be gathered on fewer atoms than ESR finds. A real centre that hops or tunnels between like distortions shows their average, and one on another of the host's sites may differ.", "approximate_point_group": "Td", "shells": [{"nucleus": "⁵⁵Mn", "count": 1, "role": "the defect's own and the one with the most spin in HSE06", "place_Å": "0.00 0.00 0.00", "neighbours": "4 P at 2.48 Å", "spin_on_each_atom": {"HSE06": 4.696, "DD-PBE0": 4.561, "r²SCAN": 4.572, "PBEsol": 4.392, "PBEsol on the mesh": 4.392}, "spin_in_its_sphere_in_HSE06": {"s": 0.037, "p": 0.058, "d": 4.305}, "isotropic_a_MHz": {"HSE06": -78.5, "DD-PBE0": -66.4, "r²SCAN": -33.4, "PBEsol": -54.2, "PBEsol on the mesh": -54.2}, "core's_part_of_a_in_HSE06_MHz": -226, "axial_b_MHz": {"HSE06": 0.0, "DD-PBE0": 0.0, "r²SCAN": 0.0, "PBEsol": 0.0, "PBEsol on the mesh": 0.0}, "principal_values_in_HSE06_MHz": [-78.5, -78.5, -78.5], "quadrupole_coupling_eQVzz/h_MHz": {"HSE06": 0.0, "DD-PBE0": 0.0, "r²SCAN": 0.0, "PBEsol": 0.0, "PBEsol on the mesh": 0.0}}, {"nucleus": "¹¹⁵In", "count": 12, "place_Å": "2.92 -2.93 -0.03", "from_the_nearest_atom_with_the_most_spin_Å": 4.14, "neighbours": "4 P at 2.54 to 2.57 Å", "spin_on_each_atom": {"HSE06": 0.011, "DD-PBE0": 0.013, "r²SCAN": 0.013, "PBEsol": 0.016, "PBEsol on the mesh": 0.016}, "spin_in_its_sphere_in_HSE06": {"s": 0.004, "p": 0.006, "d": 0.002}, "isotropic_a_MHz": {"HSE06": 19.5, "DD-PBE0": 23.5, "r²SCAN": 24.5, "PBEsol": 28.0, "PBEsol on the mesh": 28.0}, "axial_b_MHz": {"HSE06": 0.78, "DD-PBE0": 0.88, "r²SCAN": 0.92, "PBEsol": 0.97, "PBEsol on the mesh": 0.97}, "principal_values_in_HSE06_MHz": [21.1, 18.8, 18.6], "axis_of_b_in_HSE06": "0.55 -0.55 0.63"}, {"nucleus": "³¹P", "count": 4, "place_Å": "-1.44 -1.43 1.43", "from_the_nearest_atom_with_the_most_spin_Å": 2.48, "neighbours": "1 Mn at 2.48 Å and 3 In at 2.54 Å", "spin_on_each_atom": {"HSE06": 0.015, "DD-PBE0": 0.03, "r²SCAN": 0.027, "PBEsol": 0.047, "PBEsol on the mesh": 0.047}, "spin_in_its_sphere_in_HSE06": {"p": -0.016, "d": 0.006}, "isotropic_a_MHz": {"HSE06": 5.06, "DD-PBE0": 8.36, "r²SCAN": 9.02, "PBEsol": 8.7, "PBEsol on the mesh": 8.69}, "axial_b_MHz": {"HSE06": 0.08, "DD-PBE0": 0.53, "r²SCAN": 0.47, "PBEsol": 0.93, "PBEsol on the mesh": 0.93}, "principal_values_in_HSE06_MHz": [5.22, 4.97, 4.97], "axis_of_b_in_HSE06": "-0.58 -0.58 0.58"}, {"nucleus": "³¹P", "count": 12, "place_Å": "4.43 -1.47 -4.43", "from_the_nearest_atom_with_the_most_spin_Å": 6.43, "neighbours": "4 In at 2.55 to 2.57 Å", "spin_on_each_atom": {"HSE06": 0.005, "DD-PBE0": 0.007, "r²SCAN": 0.007, "PBEsol": 0.009, "PBEsol on the mesh": 0.009}, "spin_in_its_sphere_in_HSE06": {"s": 0.001, "p": 0.003}, "isotropic_a_MHz": {"HSE06": 3.27, "DD-PBE0": 4.14, "r²SCAN": 4.54, "PBEsol": 5.51, "PBEsol on the mesh": 5.52}, "axial_b_MHz": {"HSE06": 0.42, "DD-PBE0": 0.52, "r²SCAN": 0.52, "PBEsol": 0.64, "PBEsol on the mesh": 0.64}, "principal_values_in_HSE06_MHz": [4.1, 2.88, 2.82], "axis_of_b_in_HSE06": "-0.64 0.43 0.64"}, {"nucleus": "¹¹⁵In", "count": 12, "place_Å": "5.90 -5.90 -0.01", "from_the_nearest_atom_with_the_most_spin_Å": 8.35, "neighbours": "4 P at 2.55 to 2.56 Å", "spin_on_each_atom": {"HSE06": 0.001, "DD-PBE0": 0.001, "r²SCAN": 0.001, "PBEsol": 0.002, "PBEsol on the mesh": 0.002}, "isotropic_a_MHz": {"HSE06": 1.69, "DD-PBE0": 2.33, "r²SCAN": 2.4, "PBEsol": 3.33, "PBEsol on the mesh": 3.32}, "axial_b_MHz": {"HSE06": 0.08, "DD-PBE0": 0.1, "r²SCAN": 0.11, "PBEsol": 0.14, "PBEsol on the mesh": 0.14}, "principal_values_in_HSE06_MHz": [1.85, 1.61, 1.61], "axis_of_b_in_HSE06": "0.49 -0.49 0.72"}, {"nucleus": "¹¹⁵In", "count": 12, "place_Å": "2.94 -2.95 5.89", "from_the_nearest_atom_with_the_most_spin_Å": 7.22, "neighbours": "4 P at 2.55 to 2.56 Å", "spin_on_each_atom": {"HSE06": 0.0, "DD-PBE0": 0.0, "r²SCAN": 0.0, "PBEsol": 0.0, "PBEsol on the mesh": 0.0}, "isotropic_a_MHz": {"HSE06": 0.97, "DD-PBE0": 1.3, "r²SCAN": 1.29, "PBEsol": 1.73, "PBEsol on the mesh": 1.72}, "axial_b_MHz": {"HSE06": 0.05, "DD-PBE0": 0.05, "r²SCAN": 0.04, "PBEsol": 0.05, "PBEsol on the mesh": 0.05}, "principal_values_in_HSE06_MHz": [1.06, 0.93, 0.91]}, {"nucleus": "³¹P", "count": 12, "place_Å": "-1.48 -1.48 -4.42", "from_the_nearest_atom_with_the_most_spin_Å": 4.89, "neighbours": "4 In at 2.55 to 2.57 Å", "spin_on_each_atom": {"HSE06": 0.001, "DD-PBE0": 0.001, "r²SCAN": 0.001, "PBEsol": 0.001, "PBEsol on the mesh": 0.001}, "isotropic_a_MHz": {"HSE06": 0.53, "DD-PBE0": 0.69, "r²SCAN": 0.68, "PBEsol": 0.89, "PBEsol on the mesh": 0.88}, "axial_b_MHz": {"HSE06": 0.25, "DD-PBE0": 0.25, "r²SCAN": 0.24, "PBEsol": 0.25, "PBEsol on the mesh": 0.25}, "principal_values_in_HSE06_MHz": [1.03, 0.32, 0.24], "axis_of_b_in_HSE06": "0.29 0.29 0.91"}, {"nucleus": "³¹P", "count": 12, "place_Å": "7.38 -1.48 -7.39", "from_the_nearest_atom_with_the_most_spin_Å": 10.55, "neighbours": "4 In at 2.56 Å", "spin_on_each_atom": {"HSE06": 0.001, "DD-PBE0": 0.001, "r²SCAN": 0.002, "PBEsol": 0.002, "PBEsol on the mesh": 0.002}, "isotropic_a_MHz": {"HSE06": 0.61, "DD-PBE0": 0.86, "r²SCAN": 0.97, "PBEsol": 1.35, "PBEsol on the mesh": 1.32}, "axial_b_MHz": {"HSE06": 0.06, "DD-PBE0": 0.08, "r²SCAN": 0.08, "PBEsol": 0.11, "PBEsol on the mesh": 0.11}, "principal_values_in_HSE06_MHz": [0.73, 0.57, 0.52], "axis_of_b_in_HSE06": "-0.68 0.27 0.68"}], "agreement_between_methods": {"about": "Each is against HSE06. The overlap is 1 − Σ|s − s′|/Σ(|s| + |s′|) over all atoms, and is 1 where their spins are the same. The counts and the mean are over the shells above that have a principal value of 5 MHz or more in HSE06, and the mean is of the changes' sizes, in the principal value whose axis lies nearest to that of HSE06's largest.", "DD-PBE0": {"overlap_of_the_atoms'_spins": 0.97, "shells_with_the_same_sign_of_a": "3 of 3", "same_strongest_shell": true, "mean_change_in_the_largest_principal_value_percent": 38}, "r²SCAN": {"overlap_of_the_atoms'_spins": 0.97, "shells_with_the_same_sign_of_a": "3 of 3", "same_strongest_shell": true, "mean_change_in_the_largest_principal_value_percent": 58}, "PBEsol": {"overlap_of_the_atoms'_spins": 0.94, "shells_with_the_same_sign_of_a": "3 of 3", "same_strongest_shell": true, "mean_change_in_the_largest_principal_value_percent": 58}}, "host_crystal": {"space_group": "F-43m", "primitive_cell_Å": ["2.9534 -2.9534 0.0000", "-2.9534 0.0000 -2.9533", "2.9534 2.9534 0.0000"], "supercell_matrix": [[-3, -6, -3], [-3, 0, 3], [-3, 0, -3]], "nearest_image_Å": 17.7}, "run_times": ["a rough start in PBEsol or PBEsol+U, an HSE06 relaxation, and the couplings in HSE06 and then in the three other methods, and in PBEsol on a mesh, in VASP (216 atoms): 29,187 s on 32 vCPUs (Intel Xeon)."]}